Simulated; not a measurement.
{"formula": "HfPd2Si2", "space_group": "I4/mmm", "property": "Bader charges", "method": {"name": "r²SCAN, with Bader's analysis of the density", "program": "our DFT code", "known_error": "In our tests on over 100 crystals, our DFT code's and VASP's mean charges of an element differed by 0.01 e in the median, and by about 0.3 e at most, in perchlorates, where our DFT code's match a calculation with all the electrons."}, "notes": ["A Bader charge is not an oxidation state: in a salt it's usually smaller, and in an alloy it also counts how the atoms share the space.", "Our own script averages the atoms' charges, and gives any maximum of the density on a bond between two like atoms of a non-metal or metalloid to those atoms.", "Electrons between the atoms, as in an electride, count as an atom's unless the density has a maximum there.", "The values leave out spin–orbit coupling."], "values": {"mean_charges_e": {"Hf": 1.75, "Pd": -0.82, "Si": -0.05}, "mean_basin_volumes_Å3": {"Hf": 14.7, "Pd": 17.2, "Si": 14.4}}, "structure": {"cell": {"a": 3.911, "c": 10.204}, "sites": [["Hf", "2a", 0, 0, 0], ["Pd", "4d", 0, 0.5, 0.25], ["Si", "4e", 0, 0, 0.3894]], "relaxed_in": "r²SCAN", "starting_structure": "a calculated one from the Alexandria database"}, "ground_state": {"method": "r²SCAN", "program": "our DFT code", "energy_above_hull_meV_per_atom": 81, "magnetic_order": "none"}, "run_times": {"this_property": ["Our DFT code, r²SCAN single point with Bader charges (5 atoms, 1,125 k-points): 14 s on 4 vCPUs (AMD EPYC)."]}}